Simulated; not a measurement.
{"defect": "a vacancy of O", "place": "5.5 Å into the amorphous Al₂O₃ from interface 2, the lower (110) face of In₀.₅Ga₀.₅As under Al₂O₃", "stack": "Al₂O₃ on In₀.₅Ga₀.₅As(110)", "series": ["the O vacancy in a stack of Al₂O₃ on In₀.₅Ga₀.₅As(110), by its depth at interface 2, the lower (110) face of In₀.₅Ga₀.₅As under Al₂O₃"], "model": "The clean cell has 262 atoms and is 11.8 × 12.5 Å in the plane. It repeats 18 Å of In₀.₅Ga₀.₅As and 12 Å of amorphous Al₂O₃, with no vacuum. The cell is a periodic stack of 18 Å of In₀.₅Ga₀.₅As(110), at its own r²SCAN lattice in the plane, and 12 Å of amorphous Al₂O₃, of about 3.2 g/cm³. The alloy is ordered, with In and Ga in alternate (110) planes, and Ga in the outer ones. The channel's two faces have 8 Ga–O, 4 As–Al, 2 Ga–H and 2 As–H bonds. The film has just enough oxygen to close every shell. The learned potentials NEP89 and PET-MAD melted the film and cooled it over about 110 ps, with restraints that kept the faces' chosen bonds, the layers and a small dipole, and kept it from crystallising. It was chosen from several such quenches for a clean gap and a weak field in the channel, in r²SCAN. r²SCAN made and undid 12 defects in it, to let it settle, and relaxed its atoms and its period. A real interface has many local structures, and this is only one model. Its faces' As was allowed to bond to the film's metal but not to O, which sets a large dipole. Six As and two Ga atoms there are threefold. In HSE06 the film's bands, and probably its defects' levels with them, lie 1.5 eV lower against the channel than on a cation-terminated (001) face, and the barrier for electrons is 1.2 eV in place of 2.8. Measured barriers are nearer the latter.", "method": "Plane-wave PAW DFT in our DFT code, with waves that fade out about a cutoff of 510 eV and end at 561, the one k-point (¼, ¼, ¼) and 0.01 eV of Gaussian smearing. The meta-GGA r²SCAN and the screened hybrid HSE06 each relaxed all the atoms, at a fixed lattice. The learned potential PET-MAD, which knows no charge, relaxed 50 starts near this site and proposed 19 forms. Rough neutral single points, and then the relaxed states' orbitals, suggested which charges could be stable with the Fermi level between about -1.6 and 1.9 eV on HSE06's scale below. No charge past ±4 was tried, nor past ±2 in a cell that differs from the clean one only by an O atom or an added H. r²SCAN relaxed the likeliest forms, and some that were built by rule, with the charge +2, +1, 0, −1 or −2. In each charge that it held, it also relaxed any new form among the lowest two that another learned potential found from those forms and 32 or more distortions. That search had two rounds, whose starts and forms are counted together, repeats included. The second had more and other distortions, and handed up to twice as many forms to r²SCAN. HSE06 relaxed the lowest of them and further starts, with the charge 0. Each charge's lowest state was then solved again, in every functional, with a free spin and a search for lower electronic states. A charge counts only if it stays at the defect. Its periodic images are removed by this study's own solution of Komsa and Pasquarello's model, with a Gaussian charge and a fitted dipole between layers of calculated permittivity, lined up at the far atoms. As a check, HSE06 relaxed each state again in a cell of twice the area, without that search. A layer's band edges are calculated apart, in the same functional on a k-mesh, and lined up by the potential at its inner atoms. They are the bulk material's, and lack a thin layer's confinement, though a monolayer's are those of the lone sheet. A crystal's have r²SCAN's shift from spin–orbit coupling, which nothing else has, and a glass's lie in the tails of its bands. No energy has vibrations or temperature.", "known_errors": "Against 10 measured levels of dangling bonds at Si and SiC under SiO₂, HSE06 was 0.58 eV off on average (28% of the gap). That failed our check, as it did no better between like cases than predicting no change. On Si its +1/0 levels were on average 0.31 eV too low (28%), and its 0/−1 levels 0.13 eV too high (12%). On SiC those of a C adatom over a second-layer C, which may not be the measured centre, were 2.01 eV too high (62%). Against 46 measured levels of main-group defects in bulk crystals, placed in the middle of such stacks' channels, HSE06 gave a value for 43, and was 0.13 eV off on average (7% of the gap). That missed our marks, but beat predicting no change between like cases. Against 24 measured levels of transition metals placed likewise, HSE06 was 0.18 eV off on average (13% of the gap). That passed our check. Against 9 measured levels in insulators, which are less surely assigned, HSE06 gave a value for 7, and was 0.54 eV off on average (8% of the insulator's calculated gap), mostly too low. That missed our marks, but beat predicting no change between like cases. Against 36 measured valence offsets at insulators, HSE06 was 0.73 eV off on average (36% of their size), mostly too low. That missed our marks, but beat predicting no change between like cases. HSE06's isotropic hyperfine couplings were a median of 22% from 9 measured ones. That missed our marks, but beat predicting no change between like cases. This stack's HSE06 barrier for holes from In₀.₅Ga₀.₅As into amorphous Al₂O₃, as a mean over its interfaces, is 1.04 eV (39%) over one laboratory's measurement. This stack's HSE06 barrier for electrons from the valence edge of In₀.₅Ga₀.₅As into amorphous Al₂O₃, as a mean over its interfaces, is 1.63 eV (48%) under the median of 2 laboratories' measurements. A 4×4 k-mesh moved r²SCAN's formation energies of seven defects by up to 0.03 eV (about 1%) in a stack on Si that is 12 Å wide, and a Si vacancy's by 0.18 eV (about 5%) in one of 11 Å. The search for forms had one round unless the method says two, and it can miss a lower one, above all in a glass. After one round, a harder search put some charge over 0.1 eV lower in r²SCAN in 18 of 70 random defects, by 0.55 eV on average (19% of those formation energies) and up to 1.3. After two, a third round did so in 8 of 50 others, by 0.47 eV on average (23% of those formation energies) and up to 1.0. A state with fewer than two unpaired electrons had our DFT code's light search for lower electronic states, and its standard one lowered none of 180 such states. In 139 defects, VASP's r²SCAN levels on the same structures differed by 0.02 eV on average (0.8% of the first layer's HSE06 gap).", "notes": ["No vacancy was annealed. An ionic glass can close up around an ionised one, so charge +2 may reach lower forms, which would raise its levels. In two bulk cells of amorphous IGZO, anneals gained 0.5 to 0.9 eV, though much of that may have been the glass's own ageing.", "Other charges were tried only in r²SCAN, which gave none that HSE06 took up. This cell can't show a shallow level.", "The defect may have further levels in its own layer's wider gap, since a charge whose orbital lies in the bands of In₀.₅Ga₀.₅As can't be kept on it here."], "conventions": "Edges, levels and orbitals count from each functional's own valence edge of In₀.₅Ga₀.₅As, where that layer comes nearest to the defect. A formation energy has the Fermi level there, and exchanges atoms with O₂ molecules. Atoms keep their numbers in the clean stack. The near atoms' places count from the defect's centre, with z across the layers. Each is at its periodic image nearest that, so a bond may cross the cell's edge. An IAO charge is an atom's charge in our DFT code's intrinsic atomic orbitals.", "the_site_in_the_clean_stack_in_HSE06": {"atoms": [{"atom": "O171", "bonds_angstrom": ["Al 1.753", "Al 1.781", "Al 1.876"], "bond_angles_degrees": [97.0, 109.1, 152.4], "iao_charge": -0.91}], "distances_between_its_neighbours_angstrom": [2.74, 2.96, 3.43]}, "band_edges_eV": {"HSE06": {"In₀.₅Ga₀.₅As": {"valence": 0.0, "conduction": 0.52}, "amorphous Al₂O₃": {"valence": -3.56, "conduction": 1.88}}, "HISS": {"In₀.₅Ga₀.₅As": {"valence": 0.0, "conduction": 0.84}, "amorphous Al₂O₃": {"valence": -4.12, "conduction": 2.38}}, "TASK": {"In₀.₅Ga₀.₅As": {"valence": 0.0, "conduction": 0.83}, "amorphous Al₂O₃": {"valence": -3.17, "conduction": 2.95}}, "r²SCAN": {"In₀.₅Ga₀.₅As": {"valence": 0.0, "conduction": 0.19}, "amorphous Al₂O₃": {"valence": -2.92, "conduction": 1.45}}, "G₀W₀ from HSE06, in the bulk crystal, on HSE06's scale, with no like correction to the defect's levels": {"known_error": "G₀W₀'s edges aren't shown to be better than the hybrids'. It has no vertex terms or vibrations, its gap of Si is 1.41 eV, or 26% over the 1.12 measured at room temperature, and a start from r²SCAN made seven crystals' gaps 6 to 15% narrower.", "In₀.₅Ga₀.₅As": {"valence": -0.53, "conduction": 0.14}}}, "lowest held charges as the Fermi level rises through the gap of In₀.₅Ga₀.₅As": {"HSE06": ["0"], "HISS": ["0"], "TASK": ["0"], "r²SCAN": ["0"]}, "charge_states": [{"charge": "0", "formation_energy_eV": {"HSE06": 6.39, "HISS": 6.9, "r²SCAN": 6.65}, "in_HSE06": {"net_spin_moment_mu_B": 0, "atoms": [{"atom": "Al206", "bonds_angstrom": {"O184": 1.761, "O256": 1.858, "O260": 1.904}, "bond_angles_degrees": [95.8, 103.0, 125.1], "iao_charge": 0.97, "iao_charge_in_the_clean_stack": 1.38}, {"atom": "Al182", "bonds_angstrom": {"O208": 1.776, "O236": 1.788, "O209": 1.791}, "bond_angles_degrees": [94.0, 105.0, 115.9], "iao_charge": 1.05, "iao_charge_in_the_clean_stack": 1.39}, {"atom": "Al144", "bonds_angstrom": {"O224": 1.783, "O174": 1.783, "O236": 1.797, "O164": 1.823}, "bond_angles_degrees": [85.6, 97.8, 103.6, 107.8, 117.6, 132.0], "iao_charge": 1.19, "iao_charge_in_the_clean_stack": 1.32}], "distances_across_the_defect_angstrom": {"Al182–Al144": 2.79, "Al206–Al144": 2.84, "Al206–Al182": 2.97}, "largest_move_of_a_host_atom_angstrom": {"within 5 Å": 0.25, "beyond": 0.11}, "localised_orbitals": [{"eV": -2.22, "spin": "both", "filling": 1.0, "share_on_the_near_atoms": 0.38, "largest_shares": {"Al206": 0.11, "Al182": 0.11, "Al144": 0.03, "O184": 0.03}}], "included_correction_for_periodic_images_eV": 0.0, "near_atoms_angstrom": {"Al206": [0.46, 0.38, -1.39], "Al182": [-0.79, 0.38, 1.3], "Al144": [1.22, -1.44, 0.65], "O236": [0.07, -1.03, 1.98], "O184": [0.3, 2.13, -1.39], "O224": [1.0, -2.34, -0.87], "O164": [2.64, -0.3, 0.77], "O260": [-0.32, -0.79, -2.68], "O208": [-2.57, 0.31, 1.37], "O256": [2.26, 0.36, -1.85], "O209": [-0.67, 1.65, 2.56], "Al183": [0.59, 3.33, -0.01], "Al160": [0.09, -2.52, -2.37], "O198": [-3.15, -1.96, 0.0], "Al197": [3.69, -0.08, -0.71], "O174": [2.03, -2.91, 1.24], "O219": [-1.26, 3.57, 0.33]}}, "change of HSE06's formation energy in a cell of twice the area, eV": 0.0, "higher_forms_without_the_electronic_search": {"r²SCAN": [{"eV_higher": 0.42, "net_spin_moment_mu_B": 0, "new_bonds_angstrom": {"Ga2–O207": 2.25, "Al143–O151": 2.1, "Al144–Al206": 2.55, "Al182–O213": 1.86}, "broken_bonds_angstrom": {"O213–Al221": 3.45}}, {"eV_higher": 0.72, "net_spin_moment_mu_B": 0, "new_bonds_angstrom": {"O122–Al182": 1.98, "Al144–Al206": 2.52}, "broken_bonds_angstrom": {"Ga11–O122": 2.88}}, {"eV_higher": 1.1, "net_spin_moment_mu_B": 0, "new_bonds_angstrom": {"Al182–O198": 1.94, "Al182–Al206": 2.72}, "broken_bonds_angstrom": {"Al127–O196": 2.55, "Al182–O209": 2.92}}]}}], "to_add_to_HSE06's_formation_energies_eV": {"with O from amorphous Al₂O₃ that is in equilibrium with the element Al": -5.0}, "charges_tried_and_not_held": {"r²SCAN": {"+2": "the charge or a change of bonds went elsewhere in the stack", "+1": "the charge or a change of bonds went elsewhere in the stack", "−1": "the charge or a change of bonds went elsewhere in the stack", "−2": "the charge or a change of bonds went elsewhere in the stack"}}, "agreement_of_the_functionals": {"formation_energies_of_one_sign": "1 of 1"}, "run_times": ["r²SCAN relaxation in our DFT code, 14 runs (261 to 262 atoms): 150 to 1,180 s each on 16 vCPUs (AMD EPYC, AMD EPYC 9755, Intel Xeon, Intel Xeon 6975P-C).", "search of the defect's forms with the learned potential PET-MAD, 2 runs (261 atoms): 254 to 332 s each on 16 vCPUs (AMD EPYC).", "r²SCAN single point with a search for lower states in our DFT code, 2 runs (261 to 262 atoms): 126 to 290 s each on 32 vCPUs (AMD EPYC, Intel Xeon).", "r²SCAN rough single points on the proposed forms in our DFT code, 5 runs (261 atoms): 84 to 317 s each on 16 vCPUs (AMD EPYC, Intel Xeon).", "r²SCAN relaxation in our DFT code, 3 runs (261 atoms): 365 to 1,140 s each on 32 vCPUs (AMD EPYC, Intel Xeon).", "relaxations with a learned potential, and not DFT, 2 runs (261 atoms): 6 to 11 s each on one shared H100.", "HSE06 relaxation in our DFT code, 2 runs (262 to 524 atoms): 30 to 64 s each on one H200.", "HSE06 single point with a search for lower states in our DFT code (262 atoms): 59 s on one H200.", "HSE06 relaxation in our DFT code (261 atoms): 540 s on 32 vCPUs (Intel Xeon).", "HSE06 single point with a search for lower states in our DFT code (261 atoms): 55 s on one H100.", "HISS single point with a search for lower states in our DFT code, 2 runs (261 to 262 atoms): 71 to 85 s each on one H100.", "TASK single point with a search for lower states in our DFT code, 2 runs (261 to 262 atoms): 118 to 320 s each on 32 vCPUs (AMD EPYC, Intel Xeon).", "HSE06 relaxation in our DFT code (523 atoms): 60 s on one H100."]}